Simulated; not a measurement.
{"formula": "Cu2HgSiSe2S2", "space_group": "Fmm2", "property": "dielectric response", "method": {"name": "r²SCAN perturbation theory, at 0 K", "program": "dft"}, "notes": ["In our tests on crystals that have gaps under 1.5 eV and no Pb or Bi, the electronic permittivity was up to 40% off.", "Our six compounds of Cu had electronic permittivities 15 to 38% too high.", "The indices and the reflectance, at normal incidence, hold well below the gap and above the vibrations, and the polarisability is by Clausius and Mossotti's relation. A single permittivity is a mean over directions, and the single index and the reflectance follow from the mean electronic permittivity. The principal indices are listed lowest first, and the birefringence is their spread.", "Tensors have x along a and y in the plane of a and b, and a Born tensor is that of the atom at its site's listed position, with a row for each direction of the field.", "The listed frequencies are harmonic, at Γ and transverse, with each degenerate set given once. Stability away from Γ wasn't calculated.", "The static permittivity is for a cell that keeps its shape, so it leaves out any part from a piezoelectric strain.", "The values leave out spin–orbit coupling.", "The remaining notes are on the crystal's structure and ground state.", "r²SCAN puts Cu's and Ag's filled d levels too high, so such a compound's gap is typically 0.6 to 1.1 eV too narrow, and can close."], "caution": "Some of these results are doubtful; see the notes after them.", "structure": {"cell": {"a": 7.92, "b": 7.962, "c": 10.574}, "sites": [["Cu", "8b", 0.25, 0.25, 0], ["Hg", "4a", 0, 0, 0.2376], ["Si", "4a", 0, 0, 0.7272], ["Se", "8c", 0, 0.2195, 0.8681], ["S", "8d", 0.2167, 0, 0.6043]], "relaxed_in": "r²SCAN", "starting_structure": "a calculated one from the Open Quantum Materials Database"}, "values": {"static_permittivity": 14.9, "electronic_permittivity": 9.54, "ionic_permittivity": 5.35, "refractive_index": 3.09, "principal_refractive_indices": [2.965, 3.024, 3.269], "birefringence": 0.304, "reflectance_below_the_gap": 0.261, "electronic_polarisability_Å3_per_formula_unit": 29.5, "static_permittivity_tensor": [[17.9, 0, 0], [0, 15.3, 0], [0, 0, 11.5]], "electronic_permittivity_tensor": [[9.15, 0, 0], [0, 10.7, 0], [0, 0, 8.79]], "born_charges_e": [{"site": "Cu", "mean": 0.9, "tensor": [[0.96, 0.16, 0], [-0.03, 0.85, 0], [0, 0, 0.9]]}, {"site": "Hg", "mean": 2.73, "tensor": [[2.99, 0, 0], [0, 3.23, 0], [0, 0, 1.98]]}, {"site": "Si", "mean": 2.88, "tensor": [[3.16, 0, 0], [0, 2.92, 0], [0, 0, 2.54]]}, {"site": "Se", "mean": -1.68, "tensor": [[-0.85, 0, 0], [0, -2.76, -0.38], [0, -0.12, -1.43]]}, {"site": "S", "mean": -2.03, "tensor": [[-3.19, 0, 0.48], [0, -1.17, 0], [0.14, 0, -1.73]]}], "infrared_active_frequencies_cm-1": [32, 44, 52, 105, 110, 140, 142, 145, 182, 193, 194, 245, 253, 270, 302, 379, 464, 465], "permittivity_that_each_adds": [1.4, 0.52, 0.28, 0.01, 0.18, 0.32, 0.54, 0.79, 0.1, 0.02, 0.03, 0.13, 0.09, 0.06, 0.02, 0.31, 0.16, 0.36], "other_optical_frequencies_cm-1": [70, 179, 289], "highest_polar_longitudinal_frequency_cm-1": 493}, "ground_state": {"method": "r²SCAN", "program": "dft", "energy_above_hull_meV_per_atom": 23, "magnetic_order": "none"}, "notes_on_the_results": {"notes": ["The k-mesh may be coarse for the vibrations. It wasn't refined further, since a small error in their forces would change the static permittivity by under 4%.", "The least direct gap is only 0.53 eV in r²SCAN, whose gaps are usually too narrow, so the electronic permittivity and the figures that follow from it may be too large. In our tests r²SCAN's ε∞ was 7% above measurement in GaAs, but 29% in Cu₂O, whose band edge has d states.", "Of the 5.35 that the ions add to the mean permittivity, 1.40 comes from the vibration at 32 cm⁻¹ (kinetic energy 56% Hg, 22% Cu and 20% Se), 0.79 from that at 145 cm⁻¹ (50% Cu and 28% S) and 0.54 from that at 142 cm⁻¹ (43% Se, 32% Cu and 19% Hg). The polar vibrations' mean frequency, weighted by what each adds and taken over inverse squares, is 54 cm⁻¹.", "The lowest optical vibration's kinetic energy is 56% Hg, 22% Cu and 20% Se, and the highest one's 60% Si and 40% S."], "on_the_method": {"known_error": "In our tests against measurements, in r²SCAN, electronic permittivities over 5, in transition metals' compounds, were typically 16% too high (12 crystals), and static ones under 20 in those compounds were 13% off (10, mostly measured at room temperature)."}}, "run_times": {"this_property": ["r²SCAN DFPT Γ-point phonons, permittivity and Born charges with their ground state (8 atoms, 245 k-points, further k-points of its own for the field's response): 85 s on 16 vCPUs (AMD EPYC)."]}}